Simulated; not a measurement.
{"formula": "U2ScB6C3", "space_group": "P6/mmm", "property": "relaxed structure and formation energy", "method": {"name": "r²SCAN", "program": "dft", "known_error": "On compounds of Pa to Cm in our tests, with or without rVV10, it missed over 50 measured formation enthalpies by 0.07 to 0.08 eV per atom and 147 volumes by 2.2% on average."}, "notes": ["A learned potential took the relaxation's first steps, and DFT finished it. No distortion of lower symmetry was looked for, except any that an order of spins or orbitals brings, so the crystal may be unstable against one.", "The values with spin–orbit coupling rest on a further run, with no atom moved and the spins started along c. All the others leave it out. With Pa to Cm we haven't tested the coupling's effect on the formation energy against measurement, and it can differ much between functionals and between programs.", "The hull is built from a list of measured and predicted phases of these elements, in the same method. Most of those were relaxed by a learned potential and then loosely by DFT, which in a few left the potential's cell as it was.", "In our tests the cohesive energies of 22 transition metals missed by 0.4 eV per atom on average, and a compound carries its elements' errors in proportion.", "In our tests the cohesive energies of Th to Cm missed by up to 1 eV per atom.", "The states at the Fermi level are averaged over about 0.1 eV.", "Our list of phases has no other structure of this formula, so none was compared.", "A partly filled 5f shell has several states in r²SCAN, and a calculation can end in one that is up to 0.1 eV per atom above the lowest, with another gap and another ranking of the magnetic orders. In our tests, r²SCAN's volumes for metals with moments on uranium ran from 4% too small to 7% too large. In our tests against measurement, r²SCAN bound uranium's carbides too weakly, by 0.05 to 0.3 eV per atom, and most where they have least carbon.", "The moments on uranium are the spins alone, without the orbital moment, which opposes the spin and is usually as large or larger. The real moments on uranium, and their order, may be quite different, and in many such metals they vanish.", "Uranium has no stable isotope, so this crystal is radioactive.", "DFT can miss strong correlation in the 5f bands of uranium, so the real states at the Fermi level may be quite different.", "r²SCAN can give a metal moments that are too large, or that the real one lacks, and can choose the wrong order."], "structure": {"cell": {"a": 6.527, "c": 3.431}, "sites": [["U", "2c", "1/3", "2/3", 0], ["Sc", "1a", 0, 0, 0], ["B", "6k", 0.2721, 0, 0.5], ["C", "3g", 0.5, 0, 0.5]], "relaxed_in": "r²SCAN", "before_relaxation": {"source": "a calculated one from the Open Quantum Materials Database", "space_group": "P6/mmm", "cell": {"a": 6.509, "c": 3.391}, "sites": [["U", "2c", "1/3", "2/3", 0], ["Sc", "1a", 0, 0, 0], ["B", "6k", 0.2712, 0, 0.5], ["C", "3g", 0.5, 0, 0.5]]}}, "values": {"formation_energy_eV_per_atom": -0.594, "energy_above_hull_meV_per_atom": 0, "cohesive_energy_eV_per_atom": 6.84, "band_gap_eV": 0.0, "states_at_fermi_level_per_eV_per_atom": 0.42, "unenhanced_sommerfeld_coefficient_mJ_per_K2_per_mol_of_atoms": 0.99, "density_g_per_cm3": 8.16, "volume_Å3_per_atom": 10.55, "magnetic_order": "antiferromagnetic", "kind_of_order_is_decided_in_this_method": true, "net_moment_μB_per_formula_unit": 0.0, "formation_energy_with_spin_orbit_eV_per_atom": -0.603, "band_gap_with_spin_orbit_eV": 0.0, "states_at_fermi_level_with_spin_orbit_per_eV_per_atom": 0.4, "dimensions_of_bonding": 3, "is_polar": false, "nearest_neighbours_Å": {"B–C": 1.49, "Sc–B": 2.47, "U–C": 2.55}, "neighbours": {"U": "6 C at 2.55 Å, 12 B at 2.95 Å, 5 U (2 at 3.43 and 3 at 3.77 Å) and 3 Sc at 3.77 Å", "Sc": "12 B at 2.47 Å and 2 Sc at 3.43 Å", "B": "1 C at 1.49 Å, 2 B at 1.78 Å and 2 Sc at 2.47 Å", "C": "2 B at 1.49 Å (180° apart) and 4 U at 2.55 Å"}, "lowest_mixture_of_other_formulas": [{"formula": "UBC", "space_group": "Cmcm", "share_of_atoms": 0.333, "formation_energy_eV_per_atom": -0.522, "structure_is_from": "the Materials Project"}, {"formula": "UB4", "space_group": "P4/mbm", "share_of_atoms": 0.278, "formation_energy_eV_per_atom": -0.564, "structure_is_from": "the Materials Project"}, {"formula": "ScB2", "space_group": "P6/mmm", "share_of_atoms": 0.25, "formation_energy_eV_per_atom": -0.903, "structure_is_from": "the Materials Project"}, {"formula": "C", "share_of_atoms": 0.139}], "energy_above_that_mixture_meV_per_atom": -38}, "notes_on_the_results": {"notes": ["Through its 6 C, U shares faces with 2 U, edges with 3 U, and corners with 6 U (U–C–U 180°). That count leaves out Sc and B.", "The formation energy is relative to α-U, hcp Sc (ferromagnetic in r²SCAN, unlike the real metal; the moments lower that metal by about 40 meV per Sc atom), α-rhombohedral B and graphite.", "The relaxed crystal is itself among the listed phases, one built by analogy with a form of Th₂ScB₆C₃."]}, "run_times": {"relaxation_and_ground_state": ["r²SCAN single point, 4 runs (12 atoms): from 18 s (112 k-points, spin-polarised) to 38 s (432 k-points, spin-polarised, light settings) on 4 vCPUs (AMD EPYC), summing to 1.8 min.", "r²SCAN single point, 11 runs: from 16 s (24 atoms, 6×6×6 k-mesh, spin-polarised, light settings) to 49 s (24 atoms, 360 k-points, spin-polarised) on 16 vCPUs (AMD EPYC), summing to 5.2 min.", "r²SCAN relaxation, 3 runs (spin-polarised): from 51 s (12 atoms, 396 k-points, 7 steps) to 2.1 min (24 atoms, 360 k-points, 5 steps) on 16 vCPUs (AMD EPYC), summing to 4.0 min.", "r²SCAN single point with band energies (24 atoms, 360 k-points, bands at 170 k-points, spin-polarised): 68 s on 16 vCPUs (AMD EPYC).", "r²SCAN single point with density of states (24 atoms, 72 k-points, 576-point k-mesh for the density of states, spin-polarised): 26 s on 16 vCPUs (AMD EPYC).", "r²SCAN+SOC single point with density of states (24 atoms, 72 k-points, 576-point k-mesh for the density of states): 5.0 min on 16 vCPUs (AMD EPYC).", "Together these used 4.3 vCPU-hours."]}}